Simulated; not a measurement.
{"formula": "CaCO3", "space_group": "R-3c", "property": "the electronic and static permittivities, Born charges and optical vibrations at Γ", "method": {"name": "the dielectric response, starting from the crystal as relaxed in PBE", "program": "our DFT code", "run_in": "PBE", "as_run": ["Our DFT code calculated the response to a field and the vibrations at Γ by perturbation theory in PBE, for the relaxed crystal."], "by_quantity": ["birefringence: PBE, of the electrons alone, at long wavelengths; in size", "refractive index: PBE, of the electrons alone, at long wavelengths"], "in_general": "Perturbation theory gives the electronic permittivity and, except in most magnets, the Born charges. Where it can't take the ground state's functional, another stands in. Harmonic vibrations give the ions' part. Against measurements, r²SCAN's electronic permittivity was typically 5% off (HSE06's 2%), at worst 31% high or 66% low, and the top frequency 3%. Across 120 crystals, r²SCAN's static permittivity was typically 4% off below 20, and 21% above. Our DFT code gives the electrons' response and force constants. A repeat uses VASP. Our own scripts take slopes where runs give only forces or Berry phases, impose symmetry and sum rules, find the modes, and apply Gonze and Lee's formulas."}, "notes": ["Our DFT code calculated the response to a field and the vibrations at Γ by perturbation theory in PBE, for the relaxed crystal."], "structure": {"cell": {"a": 5.043, "c": 17.259}, "sites": [["Ca", "6b", 0, 0, 0], ["C", "6a", 0, 0, 0.25], ["O", "18e", 0.2569, 0, 0.25]], "relaxed_in": "PBE", "starting_structure": "a measured one from the Crystallography Open Database"}, "values": {"electronic_permittivity": 2.72, "static_permittivity": 8.5, "refractive_index": 1.65, "birefringence": 0.186, "lowest_optical_vibration_at_Γ_in_cm⁻¹": 112, "highest_vibration_at_Γ_without_the_longitudinal_shift_in_cm⁻¹": 1397, "highest_vibration_at_Γ_with_the_longitudinal_shift_in_cm⁻¹": 1509}, "notes_on_the_results": {"notes": ["Electronic permittivity ε∞, with the ions held: 2.92 in the plane of a and b and 2.32 along c, with a mean of 2.72. Well below the gap and above the vibrations, the mean gives a refractive index of 1.650, and the birefringence is 0.186, with the lower index for a field along c.", "Born charges in e, as means over directions: Ca +2.49, C +2.22 (principal values +0.24, +3.21 and +3.21), O −1.57 (principal values −2.61, −1.33 and −0.78).", "Static permittivity, with the ions free and the cell held: 9.13 in the plane of a and b and 7.38 along c, with a mean of 8.55. Of the 5.83 that the ions add to the mean, 1.64 comes from the vibration at 267 cm⁻¹ (kinetic energy 52% O and 43% Ca), 1.35 from that at 114 cm⁻¹ (71% O and 28% Ca) and 0.98 from that at 112 cm⁻¹ (78% O and 20% Ca). The polar vibrations' mean frequency, weighted by what each adds and taken over inverse squares, is 158 cm⁻¹.", "Optical vibrations at Γ, without the longitudinal shift, run from 112 to 1397 cm⁻¹, and number 27. The lowest one's kinetic energy is 78% O and 20% Ca, and the highest one's 74% C and 26% O. With the field that a long polar wave brings, the highest frequency in any direction is 1509 cm⁻¹."]}, "run_times": {"this_calculation": ["Our DFT code, PBE DFPT Γ-point phonons, permittivity and Born charges with their ground state (10 atoms, 108 k-points): 35 s on 16 vCPUs (Intel Xeon)."]}}